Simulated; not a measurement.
{"material": "amorphous In₇₇Zn₂₃ oxide", "nominal_atomic_percent": {"In": 32.29, "O": 58.07, "Zn": 9.64}, "how_its_cells_were_made": "The learned potential PET-MAD-S 1.6 cooled 6 melts of about 99 atoms (starting temperature 3100 to 3600 K) at 69 to 79 K/ps, with its pressure corrected to DFT's, to 45% of their starting temperature, and then to 300 K in a few ps. VASP, in r²SCAN+rVV10 without spin, then relaxed each glass's atoms and volume at 0 K. Springs kept the hot anions from pairing. So fast a quench leaves more disorder than a real glass has, and the composition may really crystallise or unmix.", "cell": "Number 5 of 6. One cell's values scatter about the glass's.", "atoms_in_the_cell": {"In": 32, "O": 58, "Zn": 10}, "structure": {"method": "A learned potential's quench, last relaxed in r²SCAN+rVV10 by our DFT code.", "cubic_cell_side_angstrom": 10.97, "positions_angstrom": {"In": [[0.23, 3.1, 0.82], [10.32, 7.04, 6.33], [6.96, 6.8, 8.11], [6.86, 10.66, 0.07], [8.57, 4.75, 5.76], [10.0, 5.31, 9.02], [2.06, 5.63, 0.23], [8.29, 5.92, 2.76], [0.5, 5.55, 3.11], [4.36, 0.64, 5.17], [2.41, 2.92, 8.44], [4.4, 2.59, 0.01], [9.85, 9.37, 9.07], [4.25, 0.21, 8.39], [4.34, 8.68, 6.6], [9.67, 1.6, 8.67], [9.76, 10.4, 5.26], [7.34, 10.56, 7.76], [3.86, 10.78, 1.98], [5.18, 5.79, 2.44], [8.93, 2.67, 3.1], [4.36, 8.05, 10.42], [2.81, 5.59, 5.63], [1.69, 8.69, 4.73], [10.31, 8.62, 1.73], [0.33, 2.92, 5.83], [7.55, 4.05, 10.89], [1.11, 0.47, 3.15], [7.23, 10.05, 3.33], [1.75, 8.2, 8.38], [1.6, 10.97, 10.57], [3.07, 3.37, 3.24]], "O": [[6.13, 8.71, 0.32], [7.7, 1.65, 7.34], [6.83, 5.53, 1.17], [10.79, 9.7, 3.43], [3.13, 1.35, 9.75], [0.12, 8.88, 6.06], [3.02, 1.4, 3.77], [3.25, 1.45, 7.0], [5.62, 7.17, 6.43], [2.16, 1.03, 1.36], [5.39, 6.54, 9.39], [6.57, 7.1, 3.39], [4.69, 3.59, 1.9], [1.1, 10.2, 8.58], [5.37, 0.97, 1.09], [10.47, 4.97, 6.95], [3.1, 9.5, 0.39], [7.83, 8.71, 8.63], [9.86, 6.17, 4.35], [9.37, 2.92, 5.19], [10.83, 9.72, 0.05], [8.69, 0.13, 9.93], [5.79, 2.17, 4.55], [9.89, 4.37, 2.15], [10.51, 1.58, 2.18], [1.98, 6.75, 4.04], [2.43, 9.6, 3.02], [8.14, 5.97, 9.73], [2.64, 6.87, 9.66], [3.19, 4.52, 7.34], [0.41, 4.63, 10.35], [3.75, 6.7, 1.25], [1.74, 4.22, 1.86], [10.7, 7.43, 8.51], [6.75, 4.4, 6.8], [9.51, 10.74, 7.39], [1.52, 4.08, 4.64], [5.23, 10.39, 3.56], [2.52, 7.44, 6.58], [8.35, 0.77, 4.09], [0.02, 1.54, 10.41], [8.89, 7.29, 1.36], [7.68, 2.51, 1.42], [8.0, 9.23, 5.07], [8.29, 6.71, 6.49], [6.04, 0.33, 9.28], [0.51, 0.81, 5.22], [3.15, 4.07, 10.1], [5.52, 10.51, 6.64], [0.84, 7.04, 1.53], [2.93, 10.04, 5.79], [3.8, 9.14, 8.58], [8.29, 10.24, 1.58], [7.47, 4.32, 3.93], [0.58, 2.19, 7.73], [5.91, 3.4, 9.81], [8.82, 3.44, 9.26], [4.28, 4.89, 4.26]], "Zn": [[2.46, 8.1, 1.82], [1.55, 0.23, 6.87], [6.07, 2.28, 2.54], [7.36, 7.25, 0.15], [7.03, 7.57, 5.17], [5.8, 4.09, 5.16], [4.02, 5.4, 8.84], [7.51, 1.76, 5.49], [6.86, 3.11, 8.23], [9.69, 0.44, 0.69]]}}, "density": {"method": "The volume that VASP's r²SCAN+rVV10 gave after the learned potential's quench.", "known_error": "It was 4% from the measured density (root mean square) in 45 oxide glasses and dense films.", "g_per_cm3": 6.61}, "thermal_conductivity": {"method": "Calculated by the harmonic theory of Allen and Feldman, in r²SCAN+rVV10 without spin, by our plane-wave PAW DFT code. That relaxed the cell's atoms again at its volume, to 0.003 eV/Å, and found its force constants by perturbation theory, at 500 eV and Γ. They were interpolated to 4×4×4 wavevectors, with the long-ranged forces of the Born charges. A mode's diffusivity sums its couplings to the others by the heat flux, and we gave that sum's delta function a Gaussian's standard deviation of 0.97 meV, which is four spacings of the lower half of the modes. The modes have Bose–Einstein statistics, and the structure is frozen at every temperature. Anharmonicity, the long free paths of sound waves, any electrons' heat and a film's interfaces are left out.", "known_error": "It usually reads low, and it failed its check on films. For about 55 bulk oxide glasses at room temperature, it gave a median 0.8 of the measured value, and 0.65 to 1.1 for eight in ten. About a quarter of those were measured as diffusivities, which we multiplied by our own heat capacities. For 19 oxide and nitride films the median was 0.8 too, but that range was 0.5 to 1.6, and it predicted the changes between one laboratory's films no better than assuming none. In–Zn and In–Ga–Zn oxides read 0.45 to 0.75, and no oxide of Hf or Zr could be checked. Other temperatures are nearly unchecked, and the cold values can be much lower still, as Si₃N₄'s was at 100 K.", "at_300_k_w_per_m_k": 0.754, "along_x_y_and_z_at_300_k_w_per_m_k": [0.762, 0.715, 0.785], "by_temperature_w_per_m_k": {"100 K": 0.438, "150 K": 0.567, "200 K": 0.655, "250 K": 0.714, "300 K": 0.754, "400 K": 0.802, "500 K": 0.828, "600 K": 0.842}}, "dielectric_response": {"method": "Perturbation theory in r²SCAN+rVV10 by our DFT code, on a shifted 2×2×2 mesh, with the ions' part from the harmonic modes at Γ. One soft mode can dominate that part in a cell.", "known_error": "These weren't themselves checked against measurements. In 356 oxide cells both constants were a median 2% above those of a method in VASP, whose static constant erred by about 25% against measured oxides. That one was 1.6 to 1.8 times too high for five of nine films with much La or Zr, and only 0.4 to 0.6 of the four highest measured constants, those of Nb₂O₅, SrTa₂O₆, LaLuO₃ and a bismuth borate.", "electronic_dielectric_constant": 4.52, "static_dielectric_constant": 15.5, "mean_born_charges_e": {"In": 3.22, "O": -2.15, "Zn": 2.13}}, "run_times": ["r²SCAN+rVV10 relaxation, perturbation theory with a field and Allen–Feldman sums in our DFT code (100 atoms): 729 s on 16 vCPUs (AMD EPYC)."]}